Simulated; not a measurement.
{"formula": "Cs4CuAuP2", "space_group": "C2/m", "property": "relaxed structure and formation energy", "method": {"name": "r²SCAN+rVV10", "program": "dft"}, "notes": ["A learned potential took the relaxation's first steps, and DFT finished it. No distortion of lower symmetry was looked for, except any that an order of spins or orbitals brings, so the crystal may be unstable against one.", "The values with spin–orbit coupling rest on a further run, with no atom moved. All the others leave it out.", "The hull is built from a list of measured and predicted phases of these elements, in the same method. Most of those were relaxed by a learned potential and then loosely by DFT, which in a few left the potential's cell as it was.", "In our tests the cohesive energies of 22 transition metals missed by 0.4 eV per atom on average, and a compound carries its elements' errors in proportion.", "The formation energy is relative to bcc Cs, fcc Cu, fcc Au and black P (measured enthalpies usually start from red P or else from white P, which lies higher).", "Our list of phases has no other structure of this formula, so none was compared."], "caution": "Some of these results are doubtful; see the notes after them.", "values": {"formation_energy_eV_per_atom": -0.509, "energy_above_hull_meV_per_atom": 0, "cohesive_energy_eV_per_atom": 2.78, "band_gap_eV": 0.91, "gap_is_direct": false, "least_direct_gap_eV": 1.08, "density_g_per_cm3": 5.43, "volume_Å3_per_atom": 32.66, "magnetic_order": "none", "formation_energy_with_spin_orbit_eV_per_atom": -0.509, "band_gap_with_spin_orbit_eV": 0.88, "least_direct_gap_with_spin_orbit_eV": 1.04, "dimensions_of_bonding": 3, "is_polar": false, "nearest_neighbours_Å": {"Cu–P": 2.22, "Au–P": 2.4, "Cs–Au": 3.59}, "neighbours": {"Cs": "2 Au at 3.59 and 4.09 Å, 2 Cu at 3.63 and 4.09 Å, 4 P at 3.64 to 3.86 Å and 7 Cs at 3.71 to 4.18 Å", "Cu": "2 P at 2.22 Å (180° apart), 2 Au at 3.15 Å and 8 Cs (4 at 3.63 and 4 at 4.09 Å)", "Au": "2 P at 2.40 Å (180° apart), 2 Cu at 3.15 Å and 8 Cs (4 at 3.59 and 4 at 4.09 Å)", "P": "1 Cu at 2.22 Å, 1 Au at 2.40 Å (Cu–P–Au 86°) and 8 Cs at 3.64 to 3.86 Å"}, "lowest_mixture_of_other_formulas": [{"formula": "Cs2AuP", "space_group": "Cmcm", "share_of_atoms": 0.5, "formation_energy_eV_per_atom": -0.59, "structure_is_by_analogy": true}, {"formula": "Cs2CuP", "space_group": "Cmcm", "share_of_atoms": 0.5, "formation_energy_eV_per_atom": -0.424, "structure_is_by_analogy": true}], "energy_above_that_mixture_meV_per_atom": -2}, "structure": {"cell": {"a": 7.604, "b": 10.903, "c": 6.303, "beta": 90.74}, "sites": [["Cs", "8j", 0.1495, 0.3301, 0.2511], ["Cu", "2a", 0, 0, 0], ["Au", "2c", 0, 0, 0.5], ["P", "4i", 0.2224, 0, 0.2328]], "relaxed_in": "r²SCAN+rVV10", "before_relaxation": {"source": "a calculated one from the Open Quantum Materials Database", "space_group": "C2/m", "cell": {"a": 7.67, "b": 11.007, "c": 6.622, "beta": 90.22}, "sites": [["Cs", "8j", 0.1493, 0.3302, 0.2492], ["Cu", "2a", 0, 0, 0], ["Au", "2c", 0, 0, 0.5], ["P", "4i", 0.2152, 0, 0.2327]]}}, "notes_on_the_results": {"notes": ["The relaxed crystal is itself among the listed phases, one from OQMD.", "No moments survive from a start with parallel spins.", "The band gap is indirect, from Γ to the zone-boundary point k = (0.5, 0.5, 0). The least direct gap lies at Γ. Here k is in the reciprocal axes of the conventional cell.", "At its size, the gap in r²SCAN+rVV10 is typically 20 to 40% too narrow, by our tests, and can be under half the real one."], "on_the_method": {"known_error": "On compounds with a large volume per atom in our tests, it missed measured formation enthalpies by 0.06 eV per atom and volumes by 1.7% on average. Its competing phases and elements may have used any of our builds. Put on one zero, their energies agreed within 0.13 meV per atom in nine of ten, but about one magnetic run in fifty ended in another state."}}, "run_times": {"relaxation_and_ground_state": ["The learned potential PET-MAD, first guess at the structure, which DFT may not use (8 atoms): 11 s on 4 vCPUs (AMD EPYC).", "r²SCAN+rVV10 single point, 3 runs (8 atoms): from 12 s (24 k-points) to 16 s (150 k-points) on 4 vCPUs (Intel Xeon), summing to 43 s.", "r²SCAN+rVV10 relaxation (8 atoms, 36 k-points, 6 steps): 26 s on 4 vCPUs (Intel Xeon).", "r²SCAN+rVV10 single point with band energies (8 atoms, 36 k-points, bands at 79 k-points): 11 s on 16 vCPUs (Intel Xeon).", "r²SCAN+rVV10 single point with band energies (8 atoms, 36 k-points, bands at 53 k-points): 13 s on 4 vCPUs (Intel Xeon).", "r²SCAN+rVV10+SOC single point with band energies (8 atoms, 24 k-points, bands at 11 k-points): 12 s on 16 vCPUs (Intel Xeon).", "Together these used 12 vCPU-minutes."]}}